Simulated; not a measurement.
{"formula": "Y3GaSi", "space_group": "Cmmm", "property": "relaxed structure and formation energy", "method": {"name": "r²SCAN", "program": "dft", "known_error": "On alloys and other crystals with few anions or none in our tests, it missed measured formation enthalpies by 0.05 eV per atom and volumes by 1.5% on average. Its competing phases and elements may have used any of our builds. Put on one zero, their energies agreed within 0.13 meV per atom in nine of ten, but about one magnetic run in fifty ended in another state."}, "notes": ["A learned potential took the relaxation's first steps, and DFT finished it. No distortion of lower symmetry was looked for, except any that an order of spins or orbitals brings, so the crystal may be unstable against one.", "The hull is built from a list of measured and predicted phases of these elements, in the same method. Most of those were relaxed by a learned potential and then loosely by DFT, which in a few left the potential's cell as it was.", "In our tests the cohesive energies of 22 transition metals missed by 0.4 eV per atom on average, and a compound carries its elements' errors in proportion.", "The states at the Fermi level are averaged over about 0.1 eV.", "A label such as Y1 counts that element's sites, in the structure's order.", "The formation energy is relative to hcp Y (ferromagnetic in r²SCAN, unlike the real metal; the moments lower that metal by about 40 meV per Y atom), α-Ga and diamond Si.", "Our list of phases has no other structure of this formula, so none was compared."], "structure": {"cell": {"a": 10.629, "b": 10.754, "c": 4.304}, "sites": [["Y", "4e", 0.25, 0.25, 0], ["Y", "4h", 0.1801, 0, 0.5], ["Y", "4j", 0, 0.3276, 0.5], ["Ga", "4i", 0, 0.1197, 0], ["Si", "4g", 0.3853, 0, 0]], "relaxed_in": "r²SCAN", "before_relaxation": {"source": "a calculated one, made by putting other elements into a structure from the Materials Project or the Crystallography Open Database and relaxing it with the learned potential PET-OMat", "space_group": "Cmmm", "cell": {"a": 10.569, "b": 10.812, "c": 4.307}, "sites": [["Y", "4e", 0.25, 0.25, 0], ["Y", "4h", 0.1821, 0, 0.5], ["Y", "4j", 0, 0.3318, 0.5], ["Ga", "4i", 0, 0.1192, 0], ["Si", "4g", 0.3832, 0, 0]]}}, "values": {"formation_energy_eV_per_atom": -0.708, "energy_above_hull_meV_per_atom": 31, "cohesive_energy_eV_per_atom": 4.68, "band_gap_eV": 0.0, "states_at_fermi_level_per_eV_per_atom": 0.38, "unenhanced_sommerfeld_coefficient_mJ_per_K2_per_mol_of_atoms": 0.91, "density_g_per_cm3": 4.92, "volume_Å3_per_atom": 24.59, "magnetic_order": "none", "dimensions_of_bonding": 3, "is_polar": false, "nearest_neighbours_Å": {"Si–Si": 2.44, "Ga–Ga": 2.57, "Y–Ga": 3.0, "Y–Si": 3.05}, "neighbours": {"Y1": "2 Ga at 3.00 Å, 2 Si at 3.05 Å and 8 Y at 3.52 Å [distorted cuboctahedron]", "Y2": "2 Si at 3.06 Å, 4 Ga at 3.15 Å and 4 Y at 3.52 Å", "Y3": "4 Si at 3.09 Å, 2 Ga at 3.10 Å and 4 Y at 3.52 Å", "Ga": "1 Ga at 2.57 Å and 8 Y (2 at 3.00, 2 at 3.10 and 4 at 3.15 Å)", "Si": "1 Si at 2.44 Å and 8 Y (2 at 3.05, 2 at 3.06 and 4 at 3.09 Å)"}, "lowest_mixture_of_other_formulas": [{"formula": "Y5Si3", "space_group": "P6_3/mcm", "share_of_atoms": 0.48, "formation_energy_eV_per_atom": -0.784, "structure_is_from": "the Materials Project"}, {"formula": "Y12Ga7Si", "space_group": "I4/mcm", "share_of_atoms": 0.4, "formation_energy_eV_per_atom": -0.677, "structure_is_by_analogy": true}, {"formula": "YGa", "space_group": "Cmcm", "share_of_atoms": 0.12, "formation_energy_eV_per_atom": -0.764, "structure_is_from": "the Materials Project"}], "energy_above_that_mixture_meV_per_atom": 31}, "notes_on_the_results": {"notes": ["No lower state came from starting with parallel spins."]}, "run_times": {"relaxation_and_ground_state": ["The learned potential PET-MAD, first guess at the structure, which DFT may not use (10 atoms): 14 s on 4 vCPUs (Intel Xeon).", "r²SCAN single point, 5 runs (10 atoms): from 9 s (128 k-points, light settings) to 19 s (350 k-points) on 4 vCPUs (AMD EPYC), summing to 74 s.", "r²SCAN relaxation (10 atoms, 168 k-points, 5 steps): 9 s on 16 vCPUs (AMD EPYC).", "r²SCAN single point with band energies (10 atoms, 180 k-points, bands at 171 k-points): 13 s on 16 vCPUs (Intel Xeon).", "Together these used 12 vCPU-minutes."]}}